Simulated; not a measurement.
{"material": "ZrO2 with Ba on 3.12% of the cation sites and compensating vacancies on 1.56% of the O sites, as a (001) film at -2% biaxial strain", "wanted": "its permittivity, stiffness and piezoelectric constants", "series": ["Fluorite oxides with 1 Ba on cation sites and 1 anion vacancy, in a cell of 32 formula units, as a (001) film at -2% strain: the host changes", "ZrO2 with 1 X on cation sites and 1 anion vacancy, in a cell of 32 formula units, as a (001) film at -2% strain: the element X changes", "ZrO2 with 1 Ba on cation sites and 1 anion vacancy, in a cell of 32 formula units, as a (001) film: the strain changes", "ZrO2 with n Ba on cation sites and n anion vacancies, in a cell of 32 formula units, as a (001) film at -2% strain: the number n changes"], "method": "Plane-wave PAW DFT in our DFT code, at 0 K, in a neutral periodic cell of 32 formula units, Zr31BaO63, with a smooth cutoff centred at 570 eV (510 in HSE06). Structures were searched with the learned potential PET-MAD, and relaxed on the forces of r²SCAN+rVV10. The cations are in one fixed quasi-random arrangement. Vacancies and guest anions are on the lowest sites that a search of each stress-free phase found. The search for the tetragonal phase leans against forms in which Hf and Zr lose their eighth bond, so such a form can lie lower. The film is a bulk cell with no surfaces, whose plane is held at this strain from the same composition's stress-free polar phase (positive is tensile). It can stretch and shear out of that plane. The other phases are clamped to that plane, each in the lowest of the orientations that fit it best. One that wasn't found may last in an orientation that fits less well. Values in r²SCAN, PBEsol and LDA are each relaxed again in that functional, on its own lattice. Gaps are between the last filled and the first empty level on four k-points that include Γ, after a search for lower electronic states, and HSE06's are on the r²SCAN+rVV10 structures. Optical permittivities and Born charges are by perturbation theory, on k-points that our DFT code refines. The ions' harmonic response, the stiffness and the Berry phases are by finite differences on the k-point (¼, ¼, ¼).", "definitions": "Permittivities are relative and at fixed strain, stiffnesses are at fixed field, and piezoelectric constants are the proper ones. All are those of one domain, with no part from moving walls, hopping defects or a change of phase. Axes 1, 2 and 3 are x, y and z, which lie along or near each cell's a, b and c. In the polar phase a is the long axis, and c points along the polarisation as counted from the fluorite structure. The tetragonal phase has a cell like the fluorite's, and its fourfold axis is that of its largest shift, which is usually a. d33f is along the normal of the film, with the plane across it clamped. A mean is a third of the trace. Stiffnesses are the slopes of the stress in the strained state, and C13 is that of σ3. The effective polar frequency is that at which one vibration with all the Born charges' strength would give the ions' part of the permittivity. The shifts are means along axis 3, for a field or a strain along it, and linearity is tested only there. Coordinations are Hoppe's effective ones.", "known_errors": ["Mean errors of r²SCAN+rVV10 against measurements at room temperature, with marks that were set beforehand: monoclinic and polar fluorites' static permittivity, 17% on 4 values (mark 25%); bulk yttria-stabilised zirconia's static permittivity, 21% on 4 values (mark 20%) and 44% on 1 change with doping, which misses; doped tetragonal and cubic films' static permittivity, 41% on 6 values (mark 25%), which misses; yttria-stabilised zirconia's optical permittivity, 9% on 1 value (mark 10%).", "For HfO2 and its alloys alone, the sizes were off by these amounts: static permittivity −31 to +145% (8 values).", "For ZrO2 and its alloys alone, the sizes were off by these amounts: static permittivity −11 to +27% (6 values); optical permittivity +9% (1 value).", "Laboratories differ by up to about half on these permittivities. Stiffnesses, piezoelectric constants, strained films and uncompensated vacancies weren't checked against measurements.", "Against denser k-meshes, in one or two doped cells, the semilocal permittivities, stiffnesses and e33 moved by 0.2% at most, and the shears' e by under 2%, but the one k-point splits tetragonal HfO2's two equal principal values by up to 6%.", "In 16 polar cells VASP, along our DFT code's patterns of shifts, differed on average by 2.9% in the ions' part of ε33, 3.7% in e33 and 0.6% in C33.", "In 3 doped hafnias, the standard deviation between two or three quasi-random arrangements was 0 to 2% in the monoclinic phase's mean static permittivity, 1 to 5% in the polar one's, 18 to 39% in the tetragonal one's and 7 to 43% in e33.", "In 5 doped zirconias, the standard deviation between two or three quasi-random arrangements was 0 to 1% in the monoclinic phase's mean static permittivity, 1 to 10% in the polar one's, 2 to 7% in the tetragonal one's and 3 to 32% in e33."], "doubts": ["Some of these results are doubtful; see the notes after them."], "phases": {"polar orthorhombic (Pca2₁)": {"mean_static_permittivity": {"r²SCAN+rVV10": 23.7, "r²SCAN": 24.3, "PBEsol": 24.9, "LDA": 23.6}, "static_permittivity_normal_to_the_film": {"r²SCAN+rVV10": 27.0, "r²SCAN": 27.5, "PBEsol": 27.8, "LDA": 26.6}, "static_permittivity_11_22_33": {"r²SCAN+rVV10": [20.4, 23.7, 27.0], "r²SCAN": [20.9, 24.4, 27.5], "PBEsol": [21.5, 25.5, 27.8], "LDA": [20.2, 24.0, 26.6]}, "mean_optical_permittivity": {"r²SCAN+rVV10": 5.04, "r²SCAN": 5.02, "PBEsol": 5.5, "LDA": 5.48}, "e33_C_per_m2": {"r²SCAN+rVV10": -1.04, "r²SCAN": -0.79, "PBEsol": -0.98, "LDA": -1.35}, "e31_C_per_m2": {"r²SCAN+rVV10": -0.88, "r²SCAN": -0.99, "PBEsol": -0.79, "LDA": -0.6}, "e32_C_per_m2": {"r²SCAN+rVV10": -2.12, "r²SCAN": -2.04, "PBEsol": -2.01, "LDA": -2.06}, "e15_C_per_m2": {"r²SCAN+rVV10": -0.08, "r²SCAN": -0.1, "PBEsol": -0.06, "LDA": -0.01}, "e24_C_per_m2": {"r²SCAN+rVV10": 0.74, "r²SCAN": 0.75, "PBEsol": 0.8, "LDA": 0.81}, "d33f_pm_per_V": {"r²SCAN+rVV10": -2.8, "r²SCAN": -2.09, "PBEsol": -2.69, "LDA": -3.62}, "C11_C22_C33_GPa": {"r²SCAN+rVV10": [419, 351, 374], "r²SCAN": [408, 354, 378], "PBEsol": [404, 341, 365], "LDA": [429, 354, 376]}, "C23_C13_C12_GPa": {"r²SCAN+rVV10": [132, 128, 180], "r²SCAN": [133, 124, 173], "PBEsol": [130, 128, 177], "LDA": [134, 141, 193]}, "C44_C55_C66_GPa": {"r²SCAN+rVV10": [89, 94, 131], "r²SCAN": [87, 89, 127], "PBEsol": [82, 88, 124], "LDA": [87, 94, 131]}, "gap_eV": {"r²SCAN+rVV10": 4.26, "r²SCAN": 4.27, "PBEsol": 3.73, "LDA": 3.73, "HSE06": 5.35}, "lattice_constants_A": {"r²SCAN+rVV10": [5.186, 4.961, 5.178], "r²SCAN": [5.202, 4.973, 5.192], "PBEsol": [5.17, 4.951, 5.168], "LDA": [5.127, 4.917, 5.129]}, "what_explains_them_in_r²SCAN+rVV10": {"angles_deg": [90.1, 90.2, 90.0], "volume_per_cation_site_A3": 33.3, "density_g_per_cm3": 6.191, "by_element": {"Ba": {"coordination": 6.9, "bond_A": 2.586, "bader_charge_e": 1.52, "mean_born_charge_e": 2.88, "shift_against_O_pm_per_MV_per_cm": 0.69, "shift_against_O_pm_per_percent_of_strain": -1.47}, "Zr": {"coordination": 6.7, "bond_A": 2.129, "bader_charge_e": 2.68, "mean_born_charge_e": 5.36, "shift_against_O_pm_per_MV_per_cm": 0.91, "shift_against_O_pm_per_percent_of_strain": -0.9}, "O": {"coordination": 3.3, "bond_A": 2.128, "bader_charge_e": -1.34, "mean_born_charge_e": -2.68}}, "mean_stress_in_the_plane_GPa": -9.0, "anions'_mean_polar_shift_A": 0.311, "vacancies'_and_guest_anions'_sites": [{"what": "anion vacancy", "bonded_sites": ["Ba", "Zr", "Zr"], "nearest_dopant_A": 2.0}], "effective_polar_frequency_per_cm": 317, "ions'_part_of_the_permittivity_33": {"linear": 22.0, "between fields of ±1 MV/cm": 22.0}, "with_the_ions_clamped": {"e33_C_per_m2": 0.64, "C33_GPa": 419}, "ions'_part_of_e33_C_per_m2": {"linear": -1.68, "between strains of ±0.5%": -1.68}}}, "tetragonal (P4₂/nmc)": {"orientation": "It has its fourfold axis along the film's normal.", "mean_static_permittivity": {"r²SCAN+rVV10": 49.1, "r²SCAN": 52.2, "PBEsol": 51.9, "LDA": 43.2}, "static_permittivity_normal_to_the_film": {"r²SCAN+rVV10": 20.9, "r²SCAN": 21.0, "PBEsol": 22.8, "LDA": 22.7}, "static_permittivity's_principal_values": {"r²SCAN+rVV10": [20.8, 56.5, 70.1], "r²SCAN": [20.9, 56.6, 79.0], "PBEsol": [22.6, 60.0, 73.0], "LDA": [22.7, 49.6, 57.3]}, "mean_optical_permittivity": {"r²SCAN+rVV10": 5.06, "r²SCAN": 5.02, "PBEsol": 5.53, "LDA": 5.54}, "gap_eV": {"r²SCAN+rVV10": 4.4, "r²SCAN": 4.42, "PBEsol": 3.85, "LDA": 3.78, "HSE06": 5.52}, "lattice_constants_A": {"r²SCAN+rVV10": [5.186, 4.961, 5.244], "r²SCAN": [5.202, 4.973, 5.268], "PBEsol": [5.17, 4.951, 5.222], "LDA": [5.127, 4.917, 5.155]}, "share_of_Hf_and_Zr_with_eight_bonds_of_those_that_vacancies_allow": {"r²SCAN+rVV10": 0.88, "r²SCAN": 0.74, "PBEsol": 0.85, "LDA": 0.96}, "what_explains_them_in_r²SCAN+rVV10": {"angles_deg": [90.4, 89.3, 90.0], "volume_per_cation_site_A3": 33.72, "density_g_per_cm3": 6.114, "by_element": {"Ba": {"coordination": 7.4, "bond_A": 2.577, "bader_charge_e": 1.53, "mean_born_charge_e": 2.83, "shift_against_O_pm_per_MV_per_cm": 0.56}, "Zr": {"coordination": 6.5, "bond_A": 2.139, "bader_charge_e": 2.69, "mean_born_charge_e": 5.42, "shift_against_O_pm_per_MV_per_cm": 0.62}, "O": {"coordination": 3.2, "bond_A": 2.143, "bader_charge_e": -1.35, "mean_born_charge_e": -2.71}}, "mean_stress_in_the_plane_GPa": -3.8, "anions'_mean_tetragonal_shift_along_a_b_c_A": [0.02, 0.01, 0.27], "vacancies'_and_guest_anions'_sites": [{"what": "anion vacancy", "bonded_sites": ["Ba", "Zr", "Zr", "Zr"], "nearest_dopant_A": 2.1}], "effective_polar_frequency_per_cm": 206, "ions'_part_of_the_permittivity_33": {"linear": 16.1, "between fields of ±1 MV/cm": 16.1}}}, "monoclinic (P2₁/c)": {"orientation": "It has its long axis (when stress-free) along the film's normal and its twofold axis in the film's plane.", "mean_static_permittivity": {"r²SCAN+rVV10": 19.2, "r²SCAN": 19.5, "PBEsol": 20.0, "LDA": 18.9}, "static_permittivity_normal_to_the_film": {"r²SCAN+rVV10": 16.7, "r²SCAN": 16.9, "PBEsol": 17.2, "LDA": 16.3}, "static_permittivity's_principal_values": {"r²SCAN+rVV10": [16.3, 20.3, 20.9], "r²SCAN": [16.5, 20.9, 21.2], "PBEsol": [16.8, 21.2, 21.9], "LDA": [16.0, 19.8, 20.8]}, "mean_optical_permittivity": {"r²SCAN+rVV10": 4.91, "r²SCAN": 4.87, "PBEsol": 5.33, "LDA": 5.32}, "gap_eV": {"r²SCAN+rVV10": 4.23, "r²SCAN": 4.21, "PBEsol": 3.64, "LDA": 3.66, "HSE06": 5.31}, "lattice_constants_A": {"r²SCAN+rVV10": [5.186, 4.961, 5.365], "r²SCAN": [5.202, 4.973, 5.4], "PBEsol": [5.17, 4.951, 5.375], "LDA": [5.127, 4.917, 5.323]}, "what_explains_them_in_r²SCAN+rVV10": {"angles_deg": [97.5, 90.1, 90.0], "volume_per_cation_site_A3": 34.21, "density_g_per_cm3": 6.028, "by_element": {"Ba": {"coordination": 5.9, "bond_A": 2.547, "bader_charge_e": 1.53, "mean_born_charge_e": 2.92, "shift_against_O_pm_per_MV_per_cm": 0.67}, "Zr": {"coordination": 6.5, "bond_A": 2.122, "bader_charge_e": 2.67, "mean_born_charge_e": 5.3, "shift_against_O_pm_per_MV_per_cm": 0.49}, "O": {"coordination": 3.3, "bond_A": 2.122, "bader_charge_e": -1.34, "mean_born_charge_e": -2.65}}, "mean_stress_in_the_plane_GPa": -8.9, "vacancies'_and_guest_anions'_sites": [{"what": "anion vacancy", "bonded_sites": ["Ba", "Zr", "Zr"], "nearest_dopant_A": 2.0}], "effective_polar_frequency_per_cm": 359, "ions'_part_of_the_permittivity_33": {"linear": 12.1, "between fields of ±1 MV/cm": 12.1}}}}, "changes": {"from": "ZrO2 with Ba on 3.12% of the cation sites and compensating vacancies on 1.56% of the O sites, as a (001) film at 0% biaxial strain", "the polar phase's static permittivity normal to the film": {"r²SCAN+rVV10": -0.7, "r²SCAN": -1.1, "PBEsol": -0.7, "LDA": -0.2, "methods_agree_on_the_sign": "too close to tell"}, "the polar phase's e33, in C/m²": {"r²SCAN+rVV10": 0.57, "r²SCAN": 0.63, "PBEsol": 0.54, "LDA": 0.46, "methods_agree_on_the_sign": "yes"}, "the polar phase's d33 with its plane clamped, in pm/V": {"r²SCAN+rVV10": 1.8, "r²SCAN": 1.92, "PBEsol": 1.79, "LDA": 1.56, "methods_agree_on_the_sign": "yes"}, "the monoclinic phase's static permittivity normal to the film, with its long axis (when stress-free) along the film's normal and its twofold axis in the film's plane": {"r²SCAN+rVV10": -0.3, "r²SCAN": -0.6, "PBEsol": -0.4, "LDA": -0.2, "methods_agree_on_the_sign": "too close to tell"}}, "r²SCAN+rVV10_structure_of_the_polar_phase": {"cell_A": [[10.371, 0.0, 0.0], [0.0, 9.922, 0.0], [-0.036, -0.017, 10.356]], "fractional_positions": {"Ba": "0.0070 0.0377 0.0074", "Zr": "0.9801 0.9887 0.5041; 0.0126 0.7602 0.7549; 0.0132 0.7583 0.2513; 0.9842 0.4807 0.9989; 0.9815 0.4935 0.5020; 0.0164 0.2603 0.7384; 0.0107 0.2649 0.2696; 0.7659 0.9858 0.7470; 0.7633 0.9869 0.2507; 0.7401 0.7626 0.0015; 0.7327 0.7581 0.5005; 0.7659 0.4873 0.7512; 0.7643 0.4904 0.2476; 0.7267 0.2563 0.0003; 0.7282 0.2564 0.4976; 0.4822 0.9860 0.0002; 0.4812 0.9865 0.5007; 0.5172 0.7575 0.7512; 0.5151 0.7581 0.2501; 0.4892 0.4942 0.9986; 0.4824 0.4901 0.4978; 0.5175 0.2565 0.7465; 0.5126 0.2575 0.2491; 0.2643 0.9835 0.7526; 0.2635 0.9847 0.2547; 0.2324 0.7554 0.0005; 0.2300 0.7581 0.5017; 0.2658 0.4926 0.7460; 0.2626 0.4910 0.2445; 0.2545 0.2631 0.9868; 0.2366 0.2567 0.4955", "O": "0.8667 0.8528 0.8717; 0.8775 0.8468 0.6241; 0.8687 0.8520 0.3787; 0.8731 0.8409 0.1328; 0.9349 0.5808 0.8195; 0.8127 0.5861 0.5686; 0.9326 0.5841 0.3189; 0.8141 0.5787 0.0624; 0.8723 0.3379 0.8751; 0.8779 0.3524 0.6227; 0.8644 0.3535 0.3775; 0.8849 0.3418 0.1261; 0.9380 0.0811 0.7626; 0.8040 0.0786 0.5461; 0.9380 0.0827 0.3016; 0.7883 0.0886 0.0733; 0.6174 0.8950 0.8775; 0.6282 0.8947 0.6252; 0.6159 0.8935 0.3758; 0.6269 0.8955 0.1264; 0.6851 0.6594 0.8150; 0.5625 0.6608 0.5652; 0.6832 0.6586 0.3172; 0.5673 0.6616 0.0682; 0.6193 0.3956 0.8724; 0.6295 0.3952 0.6237; 0.6155 0.3954 0.3733; 0.6310 0.3937 0.1245; 0.6833 0.1581 0.8151; 0.5603 0.1595 0.5672; 0.6803 0.1615 0.3149; 0.5460 0.1657 0.0614; 0.3709 0.8493 0.8766; 0.3788 0.8514 0.6270; 0.3674 0.8490 0.3771; 0.3823 0.8536 0.1254; 0.4347 0.5884 0.8170; 0.3144 0.5872 0.5671; 0.4310 0.5849 0.3126; 0.3150 0.5824 0.0643; 0.3748 0.3566 0.8673; 0.3815 0.3512 0.6204; 0.3649 0.3531 0.3690; 0.3841 0.3563 0.1207; 0.4274 0.0909 0.8219; 0.3104 0.0851 0.5678; 0.4318 0.0862 0.3186; 0.2893 0.0827 0.0657; 0.1274 0.8846 0.8709; 0.1268 0.8965 0.6259; 0.1164 0.8957 0.3793; 0.1397 0.8746 0.1364; 0.1810 0.6539 0.8201; 0.0640 0.6598 0.5725; 0.1833 0.6569 0.3242; 0.0710 0.6404 0.0788; 0.1240 0.3922 0.8742; 0.1323 0.3940 0.6225; 0.1188 0.4011 0.3752; 0.1284 0.3537 0.1193; 0.1765 0.1547 0.8236; 0.0592 0.1711 0.5446; 0.1822 0.1602 0.3113"}}, "notes_on_the_results": {"doubts": ["The methods disagree widely on the polar phase's e33, in C/m²: from -1.35 to -0.79.", "In r²SCAN the tetragonal cell has distorted with the cell's own period, and only 74% of the Hf and Zr that could have eight bonds keep them. That can halve its permittivity. The other methods are in a less distorted form."]}, "run_times": ["one phase's search with PET-MAD, and its r²SCAN+rVV10 relaxations in our DFT code, 3 runs (95 atoms): 400 to 775 s each on 4 vCPUs (AMD EPYC).", "one phase's search with PET-MAD, and its r²SCAN+rVV10 relaxations in our DFT code, 3 runs (95 atoms): 798 to 1,360 s each on 8 vCPUs (AMD EPYC).", "one phase's r²SCAN+rVV10 relaxations in our DFT code as a clamped film, with starts and steps from PET-MAD, 3 runs (95 atoms): 126 to 638 s each on 8 vCPUs (AMD EPYC 9755, Intel Xeon).", "r²SCAN+rVV10 relaxations and responses to fields and strains, for 3 phases, in our DFT code (95 atoms): 3,538 s on 16 vCPUs (AMD EPYC).", "the phases relaxed again in r²SCAN, in our DFT code, with steps from PET-MAD (95 atoms): 176 s on 8 vCPUs (Intel Xeon).", "r²SCAN relaxations and responses to fields and strains, for 3 phases, in our DFT code (95 atoms): 2,439 s on 16 vCPUs (Intel Xeon).", "the phases relaxed again in PBEsol, in our DFT code, with steps from PET-MAD (95 atoms): 212 s on 8 vCPUs (AMD EPYC 9755).", "PBEsol relaxations and responses to fields and strains, for 3 phases, in our DFT code (95 atoms): 1,209 s on 16 vCPUs (Intel Xeon).", "the phases relaxed again in LDA, in our DFT code, with steps from PET-MAD (95 atoms): 132 s on 8 vCPUs (Intel Xeon).", "LDA relaxations and responses to fields and strains, for 3 phases, in our DFT code (95 atoms): 1,471 s on 16 vCPUs (Intel Xeon).", "HSE06 single points in our DFT code, with a search for lower electronic states (95 atoms): 972 s on 16 vCPUs (Intel Xeon)."]}